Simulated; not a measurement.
{"formula": "CaBr2", "space_group": "Pnnm", "property": "relaxed structure and ground state", "method": {"name": "SCAN", "program": "VASP 6.6.1", "in_general": "The crystal is relaxed with density functional theory in VASP, a plane-wave PAW code, using SCAN, a meta-GGA functional, with spin. DFT starts from a learned potential's guess (PET-MAD or PET-OMat) where that lies near the starting structure, and from the starting structure too where the guess goes far. A few collinear magnetic orders are tried wherever a moment survives, and the relaxation keeps the starting symmetry unless such an order lowers it. All this is at 0 K, for perfectly ordered crystals, without zero-point energy, spin–orbit coupling, a Hubbard U or long-range dispersion forces. VASP gives the energies, forces and stresses, and our own optimiser moves the atoms and the cell, with the stress corrected for the finite cutoff."}, "structure": {"cell": {"a": 6.552, "b": 6.919, "c": 4.318}, "sites": [["Ca", "2a", 0, 0, 0], ["Br", "4g", 0.262, 0.3388, 0]], "relaxed_in": "SCAN", "starting_structure": "a measured one from the Crystallography Open Database", "before_relaxation": {"space_group": "Pnnm", "cell": {"a": 6.584, "b": 6.871, "c": 4.342}, "sites": [["Ca", "2a", 0, 0, 0], ["Br", "4g", 0.275, 0.325, 0]]}}, "values": {"volume_Å3_per_atom": 32.62, "density_g_per_cm3": 3.39, "formation_energy_eV_per_atom": -2.275, "band_gap_eV": 5.17, "least_direct_gap_eV": 5.17, "magnetic_order": "none"}, "measured": ["Measured at an unlisted temperature: a = 6.584 Å, b = 6.871 Å and c = 4.342 Å (Brackett et al., Journal of Inorganic and Nuclear Chemistry 25, 1295, 1963; COD 4031227). The relaxed volume is 0.3% smaller. In the measured cell, the relaxed fractional coordinates put every atom within 0.13 Å of its measured place."], "notes_on_the_results": {"notes": ["Relaxed CaBr₂: space group Pnnm, 6 atoms in the primitive cell, 32.62 Å³ per atom, 3.39 g/cm³", "Neighbours: Ca has 6 Br (4 at 2.89 and 2 at 2.91 Å) [CaBr₆ octahedron, angles 83 to 97°]. Br has 3 Ca (2 at 2.89 and 1 at 2.91 Å).", "Formation energy: −2.275 eV per atom, from fcc Ca (space group Fm-3m) and solid Br₂ (space group Cmce).", "Magnetism: no moments survive from a start with parallel spins.", "Band gap (SCAN): 5.17 eV, direct, at Γ."]}, "run_times": {"this_calculation": ["VASP, SCAN single point, 2 runs (6 atoms): 62 s (24 k-points, spin-polarised, light settings) and 83 s (120 k-points) on 4 vCPUs (AMD EPYC).", "The learned potential PET-OMat, finite-difference Hessian to precondition DFT's relaxation (6 atoms): 9 s on 4 vCPUs (AMD EPYC).", "VASP, SCAN relaxation (6 atoms, 24 k-points, 3 steps): 1.8 min on 4 vCPUs (AMD EPYC).", "VASP, SCAN single point with band energies (6 atoms, 48 k-points, bands at 91 k-points): 4.2 min on 4 vCPUs (AMD EPYC).", "Together these used 34 vCPU-minutes."]}}